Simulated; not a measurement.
{"material": "amorphous Dy₂Zr₂O₇ on monolayer MoS₂", "family": "amorphous insulators on monolayer channels", "design": {"channel": "MoS2", "host": "Zr", "guest": "Dy", "share": 0.5, "nitrogen": 0}, "what": "one periodic stack of partly crystallised Dy₂Zr₂O₇ and monolayer MoS₂, with two interfaces", "formula": "Dy20Mo12Zr20H8O74S24", "method": "A stack is periodic, with one perfect trigonal prismatic sheet of 12 formula units between the two faces of a film of the insulator. The film was melted and quenched alone by the learned potential PET-MAD, with every mass set to 25 u, and four hydrogens on each face, which extra anions balance (two H₂O in an oxide). Restraints kept it within 21 Å, the anions apart, and each hydrogen on an anion near its face. That potential, with D3's dispersion, laid the sheet on the film and set the stack's height. Then r²SCAN+rVV10 relaxed its atoms for up to about eight steps at Γ, and r²SCAN at one other k-point lined up the sheet and the film's middle by the potentials at their atoms. The insulator's edges are medians over 6 cells of the glass alone, which PET-MAD quenched and r²SCAN relaxed. They are from PBE0 with 1/ε∞ of exact exchange, in one snapshot of PET-MAD's zero-point and 300 K vibrations. The sheet is cut from the 2H crystal, as r²SCAN+rVV10 relaxes that. Its edges are the free sheet's in HSE06, each moved as spin–orbit coupling moves r²SCAN's. The code is our DFT code, but for the crystal, the spin–orbit shifts and the glass's ε∞, which are VASP's.", "check_against_measurements": {"summary": "This method failed its check, against 20 barriers for holes by photoemission on MoS₂ and WS₂ of one or more layers. A change of insulator was 1.31 eV off (root mean square), where 0.5 was allowed and predicting no change gives 1.28. The values were 1.0 eV off, and the worst, one each of TiO₂ and ZnO, 2.5 eV. Three changes of channel on silica were 0.95 eV off, against 0.57. Six conduction edges by internal photoemission were from 0.4 eV too low to 1.4 eV too high. These figures are from before hydrogen was tethered to the anions in the melt. The channel's gap, which the barrier for electrons subtracts, is unchecked, as are the density, the permittivity and the bonds.", "properties": {}}, "known_limit": "Where our DFT code holds a lanthanide's 4f shell in the core, it uses pslibrary's PAW files with an added f projector. That projector was set by agreement with VASP, so a repeat in VASP isn't wholly independent.", "caveats": ["The barriers rest on the dipoles of the film's faces, which the potential and the assumed amount of hydrogen set, and the standard errors leave that out. The potential feels no long-range field, and nothing keeps a film unpolarised. So a stack's barriers are for the film's middle, between faces whose own can differ by 2 eV. An insulator that is grown on a sheet may meet it quite differently, and its screening of the sheet's gap isn't included.", "A stack has a gap if r²SCAN gives it over 0.3 eV at its one k-point. The others are averaged in, and the mean is unsound if they are the majority.", "The learned potential treated Dy as Y. DFT has Dy with its 4f shell in the core, so the edges leave out any 4f levels.", "By our own rule, a cell is partly crystallised if its cations' strongest Bragg peak is over half a perfect crystal's. Glassy ones have 0.15 to 0.4 of it, and some lie between.", "The hybrid's gaps of these glasses can miss those of real films by about 2 eV either way. Silica's is 9.9 eV against a measured 8.9 (Afanas'ev and Stesmans, 2000).", "The quick quench leaves defects in some films, such as molecules of water, or silicon with under four anions."], "against_photoemission": "This very pair wasn't compared. In the check's ZrO₂ on monolayer MoS₂, the barrier for holes is 1.51 eV below one group's measured value. In the check's ZrO₂ on multilayer MoS₂, the barrier for holes is 0.23 eV above one group's measured value. Those two groups' measurements conflict by about 1.7 eV, once the calculated change with thickness is allowed for. This design may miss by another amount.", "this_stack": {"electron_barrier_ev": 2.628, "hole_barrier_ev": 1.06, "r2scan_gap_at_one_k_point_ev": 1.797}, "mean_of_all_stacks": {"electron_barrier_ev": 2.941, "hole_barrier_ev": 0.747, "percent_with_a_gap": 100.0}, "partly_crystallised": true, "strongest_bragg_peak_of_the_cations": 0.699, "closest_pair_across_without_hydrogen": {"atoms": "S–O", "angstrom": 2.98}, "hydrogens_on_no_anion": 0, "oxygens_with_two_or_more_hydrogens": 0, "quench_ps": 14.1, "structure_from_learned_potential": {"lattice_angstrom": [[11.0, 0.0, 0.0], [-5.5, 9.526, 0.0], [0.0, 0.0, 23.163]], "sites_fractional": [["Mo", 0.1641, 0.6673, 0.0649], ["S", 0.8315, 0.336, 0.998], ["S", 0.8319, 0.3359, 0.1326], ["Mo", 0.3313, 0.0011, 0.0664], ["S", 0.9974, 0.6675, 0.998], ["S", 0.9988, 0.668, 0.1325], ["Mo", 0.165, 0.1677, 0.0663], ["S", 0.8324, 0.8347, 0.9983], ["S", 0.8326, 0.8341, 0.1329], ["Mo", 0.3303, 0.502, 0.0647], ["S", 0.9985, 0.169, 0.0002], ["S", 0.9982, 0.1691, 0.133], ["Mo", 0.4965, 0.8334, 0.065], ["S", 0.1639, 0.5009, 0.9974], ["S", 0.1651, 0.5026, 0.1321], ["Mo", 0.4986, 0.3359, 0.0669], ["S", 0.1647, 0.0003, 0.9993], ["S", 0.164, 0.0006, 0.1333], ["Mo", 0.6648, 0.6683, 0.0656], ["S", 0.3326, 0.3346, 0.999], ["S", 0.3305, 0.3369, 0.1326], ["Mo", 0.8327, 0.0008, 0.066], ["S", 0.4982, 0.668, 0.9973], ["S", 0.4965, 0.6676, 0.1319], ["Mo", 0.6653, 0.1703, 0.0655], ["S", 0.3313, 0.8359, 0.998], ["S", 0.3308, 0.8332, 0.1325], ["Mo", 0.8318, 0.5021, 0.0658], ["S", 0.4974, 0.1699, 0.9999], ["S", 0.4985, 0.1682, 0.1337], ["Mo", 0.9981, 0.8335, 0.0656], ["S", 0.6642, 0.5015, 0.9995], ["S", 0.666, 0.5035, 0.1336], ["Mo", 0.9984, 0.3364, 0.0656], ["S", 0.666, 0.0015, 0.9992], ["S", 0.6641, 0.0025, 0.131], ["Dy", 0.6162, 0.4799, 0.3214], ["O", 0.7843, 0.176, 0.7689], ["Dy", 0.913, 0.8815, 0.6811], ["Dy", 0.2548, 0.8956, 0.6941], ["O", 0.3423, 0.0883, 0.871], ["O", 0.0226, 0.1109, 0.6521], ["Dy", 0.0118, 0.4382, 0.5308], ["O", 0.1735, 0.0326, 0.506], ["O", 0.8049, 0.6295, 0.6156], ["O", 0.7645, 0.351, 0.5235], ["Zr", 0.275, 0.1884, 0.4459], ["O", 0.6619, 0.628, 0.4563], ["Dy", 0.0215, 0.096, 0.5555], ["Zr", 0.0912, 0.2812, 0.3743], ["O", 0.3183, 0.7435, 0.4347], ["Zr", 0.8537, 0.6984, 0.4098], ["O", 0.4587, 0.3118, 0.2608], ["O", 0.0483, 0.7116, 0.3886], ["Zr", 0.6983, 0.1249, 0.5461], ["O", 0.545, 0.2061, 0.7902], ["O", 0.2377, 0.4713, 0.4051], ["O", 0.6898, 0.4567, 0.8686], ["O", 0.7557, 0.4774, 0.3948], ["Zr", 0.3535, 0.7561, 0.5509], ["O", 0.2029, 0.1872, 0.3603], ["Zr", 0.4574, 0.0008, 0.8187], ["O", 0.91, 0.2283, 0.5709], ["O", 0.7143, 0.1249, 0.4561], ["O", 0.1208, 0.6233, 0.7288], ["O", 0.125, 0.1474, 0.8867], ["O", 0.9853, 0.4366, 0.4363], ["Zr", 0.9084, 0.5643, 0.7006], ["Zr", 0.2195, 0.2021, 0.6942], ["O", 0.9893, 0.0753, 0.7901], ["Zr", 0.7846, 0.6345, 0.8225], ["Zr", 0.3584, 0.11, 0.5738], ["O", 0.7597, 0.4057, 0.2865], ["Dy", 0.6062, 0.3999, 0.4685], ["Dy", 0.475, 0.6693, 0.8294], ["O", 0.4735, 0.6635, 0.5312], ["O", 0.4582, 0.6715, 0.7318], ["O", 0.8143, 0.3503, 0.6719], ["O", 0.252, 0.8925, 0.7895], ["Dy", 0.5893, 0.1956, 0.6993], ["O", 0.7366, 0.7916, 0.8391], ["O", 0.2226, 0.4985, 0.5818], ["Zr", 0.8308, 0.0154, 0.4366], ["O", 0.5774, 0.1422, 0.3502], ["O", 0.5793, 0.47, 0.5607], ["O", 0.2601, 0.2307, 0.5862], ["O", 0.4856, 0.9504, 0.5233], ["O", 0.6261, 0.4146, 0.6809], ["O", 0.0346, 0.4519, 0.8442], ["O", 0.8058, 0.6792, 0.7313], ["O", 0.2404, 0.9015, 0.5897], ["O", 0.9258, 0.7099, 0.4989], ["O", 0.3415, 0.4487, 0.8562], ["Dy", 0.7225, 0.7321, 0.5492], ["O", 0.387, 0.4431, 0.6607], ["O", 0.0367, 0.762, 0.6681], ["O", 0.1231, 0.3375, 0.7204], ["O", 0.6716, 0.8531, 0.2421], ["O", 0.7864, 0.9681, 0.5228], ["O", 0.3633, 0.1309, 0.6665], ["O", 0.869, 0.511, 0.7826], ["O", 0.5742, 0.9075, 0.8258], ["O", 0.943, 0.8829, 0.5863], ["O", 0.3027, 0.7133, 0.8468], ["O", 0.1254, 0.9947, 0.7203], ["O", 0.6025, 0.129, 0.8866], ["Zr", 0.7886, 0.997, 0.811], ["O", 0.96, 0.5345, 0.6028], ["O", 0.4914, 0.596, 0.3369], ["Zr", 0.586, 0.5695, 0.6995], ["Dy", 0.1241, 0.3079, 0.8252], ["Zr", 0.3767, 0.445, 0.5677], ["O", 0.6358, 0.8585, 0.406], ["Dy", 0.7892, 0.3164, 0.8401], ["Dy", 0.1307, 0.9971, 0.8197], ["Zr", 0.7264, 0.4214, 0.5992], ["O", 0.5738, 0.196, 0.5959], ["O", 0.4411, 0.1932, 0.4958], ["Dy", 0.8926, 0.1953, 0.6856], ["Dy", 0.3911, 0.1493, 0.3282], ["O", 0.3668, 0.3919, 0.4822], ["Zr", 0.1151, 0.6529, 0.8184], ["O", 0.2813, 0.2342, 0.7764], ["O", 0.5699, 0.5325, 0.7853], ["O", 0.4793, 0.9683, 0.7262], ["O", 0.9987, 0.7545, 0.8424], ["O", 0.3093, 0.0193, 0.4059], ["Dy", 0.4495, 0.6106, 0.4336], ["Zr", 0.1317, 0.5772, 0.3868], ["O", 0.8821, 0.146, 0.3651], ["Dy", 0.8013, 0.3054, 0.3639], ["Dy", 0.4587, 0.3342, 0.8389], ["Dy", 0.1638, 0.847, 0.4593], ["Dy", 0.2535, 0.5464, 0.6822], ["Dy", 0.503, 0.9728, 0.4143], ["O", 0.6422, 0.7405, 0.6418], ["O", 0.0612, 0.1912, 0.4581], ["Zr", 0.5727, 0.8677, 0.6829], ["O", 0.7615, 0.9418, 0.7234], ["O", 0.7657, 0.7109, 0.3334], ["O", 0.3732, 0.7675, 0.6372], ["O", 0.4698, 0.3217, 0.3888], ["Zr", 0.6282, 0.7902, 0.3217], ["Zr", 0.0196, 0.7397, 0.5794], ["O", 0.8728, 0.1646, 0.8736], ["O", 0.1518, 0.685, 0.5252], ["O", 0.4659, 0.852, 0.3244], ["O", 0.926, 0.9044, 0.4227], ["O", 0.0431, 0.421, 0.3283], ["O", 0.6787, 0.0445, 0.6345], ["H", 0.4723, 0.8993, 0.2887], ["H", 0.4231, 0.3278, 0.2253], ["H", 0.6935, 0.9223, 0.2124], ["H", 0.7527, 0.3708, 0.2478], ["H", 0.3474, 0.0753, 0.9118], ["H", 0.183, 0.1768, 0.9206], ["H", 0.636, 0.0798, 0.9101], ["H", 0.9086, 0.1526, 0.9099]]}, "structure_after_r2scan": {"lattice_angstrom": [[11.0, 0.0, 0.0], [-5.5, 9.526, 0.0], [0.0, 0.0, 23.163]], "sites_fractional": [["Mo", 0.1685, 0.6862, 0.0687], ["S", 0.8353, 0.3534, 0.0009], ["S", 0.8347, 0.3532, 0.1362], ["Mo", 0.336, 0.02, 0.0696], ["S", 0.0015, 0.6859, 0.001], ["S", 0.0019, 0.6857, 0.1363], ["Mo", 0.1685, 0.1861, 0.0697], ["S", 0.8356, 0.8534, 0.0014], ["S", 0.8364, 0.8523, 0.1364], ["Mo", 0.3348, 0.52, 0.0684], ["S", 0.002, 0.1866, 0.003], ["S", 0.0019, 0.187, 0.1372], ["Mo", 0.5015, 0.8526, 0.0691], ["S", 0.168, 0.5194, 0.0009], ["S", 0.1689, 0.5204, 0.1363], ["Mo", 0.5021, 0.3537, 0.0699], ["S", 0.169, 0.0191, 0.0025], ["S", 0.1684, 0.0189, 0.137], ["Mo", 0.6687, 0.6869, 0.0693], ["S", 0.3354, 0.3522, 0.0018], ["S", 0.3347, 0.3544, 0.1364], ["Mo", 0.8356, 0.0193, 0.0697], ["S", 0.5021, 0.6867, 0.001], ["S", 0.501, 0.6858, 0.1363], ["Mo", 0.6685, 0.1869, 0.0685], ["S", 0.3357, 0.8539, 0.0013], ["S", 0.3349, 0.8522, 0.1366], ["Mo", 0.8349, 0.52, 0.0688], ["S", 0.5016, 0.188, 0.0021], ["S", 0.5031, 0.1867, 0.1369], ["Mo", 0.0018, 0.8522, 0.0689], ["S", 0.6678, 0.5202, 0.002], ["S", 0.6693, 0.5209, 0.1371], ["Mo", 0.002, 0.3537, 0.0692], ["S", 0.6694, 0.0187, 0.0023], ["S", 0.6678, 0.0208, 0.136], ["Dy", 0.6159, 0.4757, 0.3222], ["O", 0.7771, 0.1669, 0.7667], ["Dy", 0.9113, 0.874, 0.6794], ["Dy", 0.2528, 0.8892, 0.6936], ["O", 0.3406, 0.085, 0.8699], ["O", 0.0211, 0.1033, 0.6509], ["Dy", 0.0086, 0.4296, 0.5302], ["O", 0.1708, 0.0257, 0.5049], ["O", 0.8018, 0.6233, 0.6155], ["O", 0.7626, 0.3436, 0.5223], ["Zr", 0.2731, 0.1824, 0.4452], ["O", 0.6583, 0.6198, 0.4548], ["Dy", 0.0195, 0.089, 0.5546], ["Zr", 0.0872, 0.2742, 0.374], ["O", 0.3158, 0.7382, 0.4315], ["Zr", 0.8521, 0.6927, 0.4099], ["O", 0.4543, 0.3142, 0.261], ["O", 0.0444, 0.7033, 0.3889], ["Zr", 0.6949, 0.1182, 0.5448], ["O", 0.5451, 0.2015, 0.788], ["O", 0.2372, 0.4658, 0.4021], ["O", 0.6882, 0.4504, 0.8674], ["O", 0.7544, 0.4707, 0.3945], ["Zr", 0.3502, 0.7488, 0.5502], ["O", 0.2007, 0.1816, 0.3597], ["Zr", 0.4565, 0.9965, 0.8172], ["O", 0.9076, 0.2202, 0.5704], ["O", 0.7118, 0.1192, 0.4547], ["O", 0.1193, 0.616, 0.727], ["O", 0.1193, 0.1443, 0.8867], ["O", 0.9839, 0.4256, 0.4352], ["Zr", 0.9065, 0.5573, 0.6986], ["Zr", 0.2173, 0.1943, 0.6926], ["O", 0.9863, 0.0701, 0.7905], ["Zr", 0.783, 0.6272, 0.8204], ["Zr", 0.3555, 0.1028, 0.5726], ["O", 0.7546, 0.3979, 0.2857], ["Dy", 0.6035, 0.3931, 0.4676], ["Dy", 0.4747, 0.662, 0.8263], ["O", 0.4703, 0.6566, 0.5298], ["O", 0.457, 0.6646, 0.7299], ["O", 0.8139, 0.3441, 0.6704], ["O", 0.2507, 0.8872, 0.7892], ["Dy", 0.5896, 0.1868, 0.6971], ["O", 0.7321, 0.7828, 0.8363], ["O", 0.2203, 0.4924, 0.5813], ["Zr", 0.8291, 0.0101, 0.4365], ["O", 0.5746, 0.1392, 0.3497], ["O", 0.5782, 0.4654, 0.5591], ["O", 0.258, 0.2241, 0.5849], ["O", 0.4832, 0.9424, 0.5214], ["O", 0.6238, 0.4058, 0.6793], ["O", 0.0299, 0.4405, 0.8419], ["O", 0.8035, 0.6717, 0.7296], ["O", 0.2393, 0.894, 0.5881], ["O", 0.9222, 0.7028, 0.4982], ["O", 0.3413, 0.4412, 0.8548], ["Dy", 0.721, 0.7258, 0.5474], ["O", 0.3853, 0.436, 0.6592], ["O", 0.0349, 0.7555, 0.6667], ["O", 0.1219, 0.3296, 0.719], ["O", 0.6951, 0.8711, 0.243], ["O", 0.7829, 0.9612, 0.5223], ["O", 0.3606, 0.122, 0.6656], ["O", 0.8679, 0.5041, 0.7811], ["O", 0.5708, 0.9015, 0.8275], ["O", 0.9412, 0.876, 0.5848], ["O", 0.2973, 0.698, 0.8428], ["O", 0.122, 0.9867, 0.7202], ["O", 0.5984, 0.1244, 0.887], ["Zr", 0.7844, 0.989, 0.8093], ["O", 0.9569, 0.528, 0.601], ["O", 0.4931, 0.5949, 0.3345], ["Zr", 0.5855, 0.5622, 0.697], ["Dy", 0.1265, 0.3037, 0.8216], ["Zr", 0.375, 0.4392, 0.5663], ["O", 0.6334, 0.8505, 0.4059], ["Dy", 0.7863, 0.3085, 0.8378], ["Dy", 0.1285, 0.9914, 0.8191], ["Zr", 0.7236, 0.4152, 0.598], ["O", 0.5705, 0.1892, 0.5941], ["O", 0.4387, 0.1859, 0.4944], ["Dy", 0.89, 0.1875, 0.684], ["Dy", 0.3881, 0.1457, 0.3275], ["O", 0.3653, 0.386, 0.4809], ["Zr", 0.1106, 0.6432, 0.8162], ["O", 0.2777, 0.2261, 0.7752], ["O", 0.5671, 0.5238, 0.7828], ["O", 0.4777, 0.9602, 0.7259], ["O", 0.9962, 0.7482, 0.8405], ["O", 0.3084, 0.0145, 0.4047], ["Dy", 0.448, 0.6061, 0.432], ["Zr", 0.1281, 0.5691, 0.3854], ["O", 0.8777, 0.136, 0.3635], ["Dy", 0.7992, 0.2997, 0.3636], ["Dy", 0.459, 0.3281, 0.8359], ["Dy", 0.1646, 0.8411, 0.4581], ["Dy", 0.2523, 0.5397, 0.6805], ["Dy", 0.5018, 0.9674, 0.4129], ["O", 0.6397, 0.734, 0.6395], ["O", 0.0574, 0.1852, 0.4572], ["Zr", 0.5702, 0.86, 0.6809], ["O", 0.76, 0.9355, 0.7216], ["O", 0.7667, 0.7062, 0.3327], ["O", 0.3713, 0.7616, 0.6364], ["O", 0.4677, 0.3171, 0.388], ["Zr", 0.6328, 0.7892, 0.3215], ["Zr", 0.0181, 0.733, 0.5779], ["O", 0.8585, 0.1496, 0.8749], ["O", 0.1494, 0.6769, 0.5231], ["O", 0.4757, 0.8566, 0.3221], ["O", 0.9239, 0.8987, 0.4232], ["O", 0.0372, 0.4131, 0.327], ["O", 0.6748, 0.0403, 0.6342], ["H", 0.4941, 0.9191, 0.2899], ["H", 0.3968, 0.3385, 0.2379], ["H", 0.7511, 0.9667, 0.2304], ["H", 0.7537, 0.3677, 0.2467], ["H", 0.3589, 0.0808, 0.9104], ["H", 0.187, 0.182, 0.9174], ["H", 0.6419, 0.0767, 0.905], ["H", 0.9224, 0.147, 0.9029]]}, "definitions": "The barrier for holes is the channel's valence edge less the insulator's, and that for electrons is the insulator's conduction edge less the channel's. By our own rule, the glass's valence edge passes over one filled level for every 20 anions, which in oxides usually puts it 0.2 to 0.7 eV under the highest, and with nitrogen can put it further. Its conduction edge passes over up to as many empty levels that are spread over fewer than ten atoms.", "run_times": ["r²SCAN and HSE06 on the channel in our DFT code, 2 runs (3 to 12 atoms): 8 to 30 s each on 16 vCPUs (AMD EPYC, Intel Xeon).", "melt, quench and vibrations of the glass with PET-MAD, 6 runs (99 atoms): 1,645 to 2,192 s each on 4 vCPUs (AMD EPYC).", "r²SCAN relaxation of the glass in our DFT code, 6 runs (99 atoms): 100 to 491 s each on 16 vCPUs (AMD EPYC, Intel Xeon).", "levels of the glass in our DFT code, once with HSE06 and twice with dielectric-dependent PBE0, 6 runs (99 atoms): 226 to 477 s each on 16 vCPUs (AMD EPYC, Intel Xeon).", "melt and quench of the film with PET-MAD, 16 runs (122 atoms): 630 to 2,782 s each on 4 vCPUs (AMD EPYC, Intel Xeon).", "relaxation of the sheet on the film with PET-MAD and D3, 16 runs (158 atoms): 476 to 1,164 s each on 4 vCPUs (AMD EPYC).", "r²SCAN+rVV10 relaxation of the stack in our DFT code, 16 runs (158 atoms): 69 to 206 s each on 16 vCPUs (AMD EPYC, Intel Xeon)."]}